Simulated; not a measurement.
{"step": "HfCp2Cl2* + SiI3* → HfCp2Cl* + SiClI3*", "abbreviations": {"Cp": "cyclopentadienyl, C5H5"}, "face": "HfSi(210)", "about": "Part of a network of reactions for the thermal atomic layer deposition of HfSi on itself. The slab was cut from the crystal at rev-vdW-DF2's lattice (a = 6.878, b = 3.778, c = 5.234 Å), and is 6.0 Å thick, with its lowest 42% of atoms held and Si outermost. In rev-vdW-DF2 it had the lowest surface energy of 39 endings of 9 low-index faces that aren't polar, each in its smallest cell, at chemical potentials midway between those of the film's equilibria with its two neighbouring solids. In rev-vdW-DF2's tests of this slab with Cl, CO and an adatom, a finer k-mesh than the energies' moved an energy of adsorption by up to 0.004 eV (0.2%), a wider cell (where the site was the same) by 0.009 eV (0.5%), and more held layers by 0.07 eV (4.1%), where the percentages are of those energies' mean size.", "method": "Plane-wave PAW DFT in our DFT code. rev-vdW-DF2 made the structures and vibrations, from starts that learned potentials proposed, and r²SCAN+rVV10, optB88-vdW and RPBE are single points on those structures. optB88-vdW is close kin to rev-vdW-DF2, so their agreement shows little, and RPBE has no dispersion, so it binds large fragments too weakly. A star marks what is adsorbed. Each fragment is alone in its cell on a clean face, where a film that grows is crowded and rough. Energies are electronic, with no zero-point energy unless they say so. The slab is Hf48Si48, with its lowest 40 atoms held, in a cell of 2.14 nm² by 25 Å, with a dipole correction. Its k-mesh is 2×2 shifted for structures and 2×2 shifted for energies, which are extrapolated from a Gaussian smearing of 0.2 eV. Each energy had a search for lower electronic states. rev-vdW-DF2's also tested for a magnet, and the other methods have spin only where it found one. Wavenumbers are with the slab held still, so by the reduced mass the stretch of a bond to one of its atoms is too low, by up to about half where that atom is much the lighter. Reactants and products are each at their lowest found, and apart, from runs that aren't among those timed here. For a metal complex that any cycle doses, a whole silane, H2, O2, O3 and N2O, that is only among the forms in which it lands from the gas. Atoms count as bonded within 1.22 times the sum of their covalent radii plus 0.1 Å, and hollows of different stacking aren't told apart.", "search": "The learned potential PET-MAD began 18 scans and 40 guesses with the bonds half made, and refined the lowest, which it also tried at 24 other places. Another learned potential climbed from 32 copies of the lowest tops. DFT tried 1 of the lowest paths, and a lower one may exist. Moves between sites and conformers are taken to be faster than the step. One calculator jumped between all these structures, which is the likely cause of any warning on its trajectory's energy.", "known_errors": ["Against 15 barriers of small molecules on Ru, Rh, Ir and NiAl, derived from measurements (three are those of functionals that match molecular beams, one of them RPBE), the mean absolute error was 0.41 eV (46% of the mean size) in rev-vdW-DF2, 0.50 (55%) in r²SCAN+rVV10, 0.35 (39%) in optB88-vdW and 0.16 (18%) in RPBE. On average rev-vdW-DF2 put the 7 from the gas 0.56 eV (77%) too low, the 5 splittings on the surface 0.29 eV (31%) too low and the 3 recombinations 0.28 eV (22%) too high. In rev-vdW-DF2, 29 differences between them of over 0.2 eV (0.87 on average) were 58% off, and 86% had the right sign. So rev-vdW-DF2 missed our pass mark (0.2 eV and 25%, with differences under 50% off and 85% right in sign). RPBE met it. Trends between faces are barely tested. No measured case had a halogen, a precursor or a large ligand, or was on Mo or a silicide.", "In all 26 whole reactions that were checked against tabulated enthalpies (of metal halides, carbonyls and RuO₄), all four methods put the way from the gaseous precursor to the film too far uphill, by a mean 1.6 to 1.9 eV a molecule (47% to 57% of the mean size). Their spread doesn't show this error, and how it's shared among the steps is unknown.", "A random 162 steps were searched again on PET-MAD alone, about three times as hard and from another seed. In rev-vdW-DF2 its top was over 0.1 eV lower (about 14% of a typical barrier) in 24, and that much higher in 11. Only 10 of the lower ones were converged saddles that lead to the products, and those were at most 0.5 eV lower.", "As a test of the program alone, VASP made r²SCAN+rVV10 single points on the same structures for 1099 steps of smaller fragments without spin. Its barriers differed from our DFT code's by a mean 0.004 eV (0.6% of their mean size), and by at most 0.03."], "outcome": "On the lowest proposed path DFT couldn't converge this step's saddle, so the barrier is only an estimate, which may be too high or too low. The top is no stationary point: DFT relaxed it with its reacting coordinates held where PET-MAD's path was highest, and with springs on any other bond within the adsorbate that was about to part. ", "reaction_energy_eV": {"rev-vdW-DF2": 0.67, "r²SCAN+rVV10": 0.88, "optB88-vdW": 0.9, "RPBE": 1.52, "range": "0.85 eV, 86% of their mean size (0.23 eV without RPBE)", "signs": "agree"}, "in_rev-vdW-DF2": {"apart": {"HfCp2Cl2*": "Hf to 1 Si; Cl to 1 Hf (×2)", "SiI3*": "I to 1 Hf (×3); Si to 1 Si", "HfCp2Cl*": "Hf to 3 Hf and 2 Si; C to 1 Hf (×3); H to 1 Hf; Cl to 1 Hf", "SiClI3*": "Cl to 2 Hf; Si to 1 Si; I to 2 Hf (×2); I to 1 Hf"}, "at_the_top": {"bonds_to_the_slab_Å": {"Cl22–Hf(s)": [2.64], "Cl23–Hf(s)": [2.52], "I24–Hf(s)": [3.2, 3.2], "Si25–Si(s)": [2.42], "I26–Hf(s)": [2.94], "I27–Hf(s)": [3.07, 3.15]}, "own_bonds_Å": {"Hf1–C2": 2.48, "Hf1–C4": 2.49, "C2–C4": 1.43, "Hf1–C6": 2.5, "C4–C6": 1.42, "Hf1–C8": 2.45, "C6–C8": 1.42, "Hf1–C10": 2.45, "C2–C10": 1.42, "C8–C10": 1.43, "Hf1–C12": 2.47, "Hf1–C14": 2.46, "C12–C14": 1.42, "Hf1–C16": 2.44, "C14–C16": 1.43, "Hf1–C18": 2.49, "C16–C18": 1.42, "Hf1–C20": 2.49, "C12–C20": 1.43, "C18–C20": 1.42, "Hf1–Cl22": 2.5, "Cl23–Si25": 2.7, "I24–Si25": 2.89, "Si25–I26": 3.0, "Si25–I27": 3.0}, "bader_charge_e": -1.35, "bader_charges_e": {"Hf1": 1.93, "C2": -0.16, "C4": -0.17, "C6": -0.12, "C8": -0.18, "C10": -0.16, "C12": -0.16, "C14": -0.15, "C16": -0.17, "C18": -0.14, "C20": -0.18, "Cl22": -0.71, "Cl23": -0.69, "I24": -0.49, "Si25": 0.53, "I26": -0.5, "I27": -0.48}, "work_function_eV": {"clean": 4.4, "with_it": 3.76}, "d_band_centre_of_the_bonded_atoms_when_clean_eV": 1.4, "moment_of_the_cell_μB": 0.45, "largest_move_of_a_slab_atom_Å": 0.2, "wavenumbers_cm-1": "85i 23 28 31 35 42 46 51 57 59 65 69 76 82 85 90 95 107 129 135 143 144 158 185 225 241 253 261 276 280 297 302 317 586 593 596 599 787 794 798 801 806 820 829 831 833 835 883 897 899 903 996 1000 1003 1011 1044 1054 1056 1058 1117 1121 1239 1248 1351 1354 1359 1360 1414 1418 1421 1424 3062 3108 3111 3133 3136 3144 3152 3156 3159 3166"}}, "notes": ["Whatever has over nine atoms other than H is in a wider cell than the rest. Each energy is taken against its own cell's clean slab."], "doubts": ["Some of these results are doubtful; see the notes after them."], "notes_on_the_results": {"doubts": ["SiClI3* has a pose 0.42 eV lower in rev-vdW-DF2 that counts as broken, though its Si–I distance is only 3.28 Å, so its energy depends on where a bond is taken to end."]}, "run_times": ["a search for a fragment's poses with the learned potential PET-MAD (119 atoms): 1,873 s on 16 vCPUs (AMD EPYC).", "a search for a step's saddles with the learned potential PET-MAD (123 atoms): 1,517 s on 16 vCPUs (AMD EPYC).", "rev-vdW-DF2 search for a saddle and its ends in our DFT code, with the learned potential PET-MAD choosing the steps (123 atoms): 4,970 s on 16 vCPUs (AMD EPYC).", "rev-vdW-DF2 relaxation of a slab in our DFT code (96 atoms): 89 s on 16 vCPUs (AMD EPYC).", "rev-vdW-DF2 single point on a slab in our DFT code, with a search for lower electronic states, 3 runs (96 to 123 atoms): 130 to 486 s each on 16 vCPUs (AMD EPYC, Intel Xeon).", "r²SCAN+rVV10 single point on a slab in our DFT code, with a search for lower electronic states, 2 runs (96 to 123 atoms): 327 to 1,439 s each on 16 vCPUs (Intel Xeon).", "optB88-vdW single point on a slab in our DFT code, with a search for lower electronic states, 2 runs (96 to 123 atoms): 138 to 496 s each on 16 vCPUs (AMD EPYC, Intel Xeon).", "RPBE single point on a slab in our DFT code, with a search for lower electronic states, 2 runs (96 to 123 atoms): 66 to 362 s each on 16 vCPUs (AMD EPYC, Intel Xeon).", "searches for saddles and their ends with a learned potential, and not DFT (123 atoms): 33 s on one shared H100.", "rev-vdW-DF2 force constants of an adsorbate by finite differences in our DFT code, 5 runs (123 atoms): 2,661 to 7,510 s each on 16 vCPUs (AMD EPYC, Intel Xeon)."]}